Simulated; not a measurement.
{"formula": "NiRh2Zn3", "space_group": "P-3m1", "property": "Bader charges", "method": {"name": "r²SCAN, with Bader's analysis of the density", "program": "our DFT code", "known_error": "In our tests on over 100 crystals, our DFT code's and VASP's mean charges of an element differed by 0.01 e in the median, and by about 0.3 e at most, in perchlorates, where our DFT code's match a calculation with all the electrons."}, "notes": ["Sites are numbered by element in the order of the structure's list, and are given only where an element's atoms differ by 0.05 e or more.", "A Bader charge is not an oxidation state: in a salt it's usually smaller, and in an alloy it also counts how the atoms share the space.", "Our own script averages the atoms' charges, and gives any maximum of the density on a bond between two like atoms of a non-metal or metalloid to those atoms.", "Electrons between the atoms, as in an electride, count as an atom's unless the density has a maximum there."], "structure": {"cell": {"a": 4.165, "c": 10.204}, "sites": [["Ni", "2d", "1/3", "2/3", 0.1646], ["Rh", "1a", 0, 0, 0], ["Rh", "1b", 0, 0, 0.5], ["Rh", "2d", "1/3", "2/3", 0.6716], ["Zn", "2c", 0, 0, 0.2468], ["Zn", "2d", "1/3", "2/3", 0.4136], ["Zn", "2d", "1/3", "2/3", 0.918]], "relaxed_in": "r²SCAN", "starting_structure": "a calculated one from the Alexandria database"}, "values": {"mean_charges_e": {"Ni": -0.1, "Rh": -0.55, "Zn": 0.4}, "charges_of_unlike_sites_e": {"Rh1": -0.63, "Rh2": -0.48, "Rh3": -0.55, "Zn1": 0.39, "Zn2": 0.44, "Zn3": 0.37}, "mean_basin_volumes_Å3": {"Ni": 12.1, "Rh": 16.2, "Zn": 10.7}}, "ground_state": {"method": "r²SCAN", "program": "our DFT code", "energy_above_hull_meV_per_atom": 0, "magnetic_order": "none"}, "run_times": {"this_property": ["Our DFT code, r²SCAN single point with Bader charges (12 atoms, 576 k-points): 35 s on 4 vCPUs (AMD EPYC)."]}}